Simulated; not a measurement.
{"series": "AlN with n Sc on cation sites, in a cell of 48 formula units, as a film at +3% strain", "what_changes": "the number n", "about": "These values are gathered from the members' own records, and the series may have further members that aren't given here. A pair of members is compared in the methods that have both. The methods disagree on it if two put it in opposite orders, each by more than any stated margin, and it's otherwise too close to tell if one is within that margin. Signs are counted likewise. A percentage is null where the mean size is within the margin. Agreement between methods doesn't show that they're right.", "quantities": [{"quantity": "the wurtzite phase's gap, in eV", "methods_and_checks": ["DFT, from structures that the learned potential PET-MAD proposed. Each semilocal functional has its own relaxations, and any other method is a single point on those of r²SCAN+rVV10. A film is a bulk cell, strained from its own composition's stress-free wurtzite phase. The gap counts a defect's level. The nearest checks against measurements follow. The HSE06 gap, against AlScN, AlBN, AlYN and ZnMgO films: 12% off on 13 values (mark 10%); the changes are 39% off; 7 of 8 go the right way. This missed our marks."], "members": [{"member": "n = 0 (Al48N48)", "r²SCAN+rVV10": 4.26, "r²SCAN": 4.27, "PBEsol": 3.51, "LDA": 3.8, "HSE06": 4.99, "G₀W₀@r²SCAN": 5.73}, {"member": "n = 4 (Al44Sc4N48)", "r²SCAN+rVV10": 4.12, "r²SCAN": 4.14, "PBEsol": 3.41, "LDA": 3.61, "HSE06": 4.85}, {"member": "n = 8 (Al40Sc8N48)", "r²SCAN+rVV10": 3.64, "r²SCAN": 3.68, "PBEsol": 3.12, "LDA": 3.08, "HSE06": 4.56}, {"member": "n = 12 (Al36Sc12N48)", "r²SCAN+rVV10": 3.26, "r²SCAN": 3.31, "PBEsol": 2.73, "LDA": 2.66, "HSE06": 4.14}, {"member": "n = 16 (Al32Sc16N48)", "r²SCAN+rVV10": 2.87, "r²SCAN": 2.97, "PBEsol": 2.3, "LDA": 2.17, "HSE06": 3.73}, {"member": "n = 20 (Al28Sc20N48)", "note": "The wurtzite phase isn't kept in LDA.", "r²SCAN+rVV10": 2.42, "r²SCAN": 2.57, "PBEsol": 1.65, "HSE06": 3.25}, {"member": "n = 24 (Al24Sc24N48)", "note": "No value, as the wurtzite phase had 2 of its 24 columns turn over."}], "agreement": {"margin": 0.03, "all methods": {"on_each_member's_sign": {"agree": 6, "disagree": 0}, "on_each_pair's_order": {"agree": 15, "disagree": 0}}, "r²SCAN against r²SCAN+rVV10": {"on_each_member's_sign": {"agree": 6, "disagree": 0}, "on_each_pair's_order": {"agree": 15, "disagree": 0}, "mean_difference": 0.0617, "mean_absolute_difference_as_percent_of_the_mean_size": 1.8, "mean_absolute_difference_in_changes_between_members_as_percent_of_their_mean_size": 7.1}, "PBEsol against r²SCAN+rVV10": {"on_each_member's_sign": {"agree": 6, "disagree": 0}, "on_each_pair's_order": {"agree": 15, "disagree": 0}, "mean_difference": -0.642, "mean_absolute_difference_as_percent_of_the_mean_size": 18.7, "mean_absolute_difference_in_changes_between_members_as_percent_of_their_mean_size": 15.4}, "HSE06 against r²SCAN+rVV10": {"on_each_member's_sign": {"agree": 6, "disagree": 0}, "on_each_pair's_order": {"agree": 15, "disagree": 0}, "mean_difference": 0.825, "mean_absolute_difference_as_percent_of_the_mean_size": 24.1, "mean_absolute_difference_in_changes_between_members_as_percent_of_their_mean_size": 10.7}, "LDA against r²SCAN+rVV10": {"on_each_member's_sign": {"agree": 5, "disagree": 0}, "on_each_pair's_order": {"agree": 10, "disagree": 0}, "mean_difference": -0.566, "mean_absolute_difference_as_percent_of_the_mean_size": 15.6, "mean_absolute_difference_in_changes_between_members_as_percent_of_their_mean_size": 15.7}}}, {"quantity": "the barrier to uniform reversal by the layered hexagonal structure, in meV per formula unit", "methods_and_checks": ["DFT, from structures that the learned potential PET-MAD proposed. Each semilocal functional has its own relaxations, and any other method is a single point on those of r²SCAN+rVV10. A film is a bulk cell, strained from its own composition's stress-free wurtzite phase. A barrier is its top over the starting state, so it leaves out the larger climb from any lower structure on the way. Barriers have no measured values. The nearest checks against measurements follow, for r²SCAN+rVV10. The steepest slope of a uniform reversal's energy against its polarisation, in stress-free cells, against alloy films' coercive fields: 4.0 times as large on 9 values (mark 50%). This missed our marks. In clamped AlScN it's 6 times. Films switch by nuclei and moving walls. That slope's relative changes, against those of coercive fields: the changes are 39% off; 12 of 14 go the right way. This met our marks."], "members": [{"member": "n = 0 (Al48N48)", "r²SCAN+rVV10": 212.6, "r²SCAN": 221.2, "PBEsol": 183.5, "LDA": 182.8, "HSE06": 211.9, "RPA@r²SCAN": 219.0}, {"member": "n = 4 (Al44Sc4N48)", "r²SCAN+rVV10": 168.9, "r²SCAN": 177.8, "PBEsol": 136.8, "LDA": 133.1, "HSE06": 168.6}, {"member": "n = 8 (Al40Sc8N48)", "r²SCAN+rVV10": 134.7, "r²SCAN": 143.9, "PBEsol": 101.2, "LDA": 95.0, "HSE06": 134.3}, {"member": "n = 12 (Al36Sc12N48)", "r²SCAN+rVV10": 101.2, "r²SCAN": 111.4, "PBEsol": 68.4, "LDA": 60.3, "HSE06": 101.2}, {"member": "n = 16 (Al32Sc16N48)", "r²SCAN+rVV10": 65.2, "r²SCAN": 76.2, "PBEsol": 34.0, "LDA": 24.6, "HSE06": 65.4}, {"member": "n = 20 (Al28Sc20N48)", "note": "The wurtzite phase isn't kept in LDA. Its own record lists a doubt. In PBEsol the band by the layered hexagonal structure settled on another way than in r²SCAN+rVV10, so its top (3.6 meV per formula unit) isn't counted as this route's barrier.", "r²SCAN+rVV10": 29.5, "r²SCAN": 41.8, "HSE06": 29.9}, {"member": "n = 24 (Al24Sc24N48)", "note": "No value, as the wurtzite phase had 2 of its 24 columns turn over."}], "agreement": {"margin": 2.0, "all methods": {"on_each_member's_sign": {"agree": 6, "disagree": 0}, "on_each_pair's_order": {"agree": 15, "disagree": 0}}, "r²SCAN against r²SCAN+rVV10": {"on_each_member's_sign": {"agree": 6, "disagree": 0}, "on_each_pair's_order": {"agree": 15, "disagree": 0}, "mean_difference": 10.0, "mean_absolute_difference_as_percent_of_the_mean_size": 8.5, "mean_absolute_difference_in_changes_between_members_as_percent_of_their_mean_size": 2.0}, "HSE06 against r²SCAN+rVV10": {"on_each_member's_sign": {"agree": 6, "disagree": 0}, "on_each_pair's_order": {"agree": 15, "disagree": 0}, "mean_difference": -0.133, "mean_absolute_difference_as_percent_of_the_mean_size": 0.3, "mean_absolute_difference_in_changes_between_members_as_percent_of_their_mean_size": 0.6}, "PBEsol against r²SCAN+rVV10": {"on_each_member's_sign": {"agree": 5, "disagree": 0}, "on_each_pair's_order": {"agree": 10, "disagree": 0}, "mean_difference": -31.7, "mean_absolute_difference_as_percent_of_the_mean_size": 23.2, "mean_absolute_difference_in_changes_between_members_as_percent_of_their_mean_size": 2.9}, "LDA against r²SCAN+rVV10": {"on_each_member's_sign": {"agree": 5, "disagree": 0}, "on_each_pair's_order": {"agree": 10, "disagree": 0}, "mean_difference": -37.4, "mean_absolute_difference_as_percent_of_the_mean_size": 27.4, "mean_absolute_difference_in_changes_between_members_as_percent_of_their_mean_size": 7.4}}}, {"quantity": "the barrier on the lowest free path found, in meV per formula unit", "methods_and_checks": ["DFT, from structures that the learned potential PET-MAD proposed. Each semilocal functional has its own relaxations, and any other method is a single point on those of r²SCAN+rVV10. A film is a bulk cell, strained from its own composition's stress-free wurtzite phase. A barrier is its top over the starting state, so it leaves out the larger climb from any lower structure on the way. On a free path the rows of atoms needn't reverse in step, so its barrier depends on the cell's size. The main method is r²SCAN+rVV10. The other methods have only the saddle that is highest in the main one. Barriers have no measured values. The nearest checks against measurements follow, for r²SCAN+rVV10. The steepest slope of a uniform reversal's energy against its polarisation, in stress-free cells, against alloy films' coercive fields: 4.0 times as large on 9 values (mark 50%). This missed our marks. In clamped AlScN it's 6 times. Films switch by nuclei and moving walls. That slope's relative changes, against those of coercive fields: the changes are 39% off; 12 of 14 go the right way. This met our marks."], "members": [{"member": "n = 0 (Al48N48)", "r²SCAN+rVV10": 81.3, "r²SCAN": 78.8, "PBEsol": 78.1, "LDA": 80.9, "HSE06": 79.1}, {"member": "n = 4 (Al44Sc4N48)", "r²SCAN+rVV10": 70.5, "r²SCAN": 68.6, "PBEsol": 66.9, "LDA": 69.0, "HSE06": 68.4}, {"member": "n = 8 (Al40Sc8N48)", "r²SCAN+rVV10": 60.0, "r²SCAN": 58.7, "PBEsol": 56.1, "LDA": 57.2, "HSE06": 58.2}, {"member": "n = 12 (Al36Sc12N48)", "r²SCAN+rVV10": 55.7, "r²SCAN": 55.5, "PBEsol": 49.1, "LDA": 48.8, "HSE06": 54.0}, {"member": "n = 16 (Al32Sc16N48)", "r²SCAN+rVV10": 39.9, "r²SCAN": 41.0, "PBEsol": 31.0, "LDA": 24.3, "HSE06": 38.5}, {"member": "n = 20 (Al28Sc20N48)", "note": "The wurtzite phase isn't kept in LDA. Its own record lists a doubt. In PBEsol no saddle was found near the free path's top, so it has no value there.", "r²SCAN+rVV10": 23.0, "r²SCAN": 25.9, "HSE06": 22.4}, {"member": "n = 24 (Al24Sc24N48)", "note": "No value, as the wurtzite phase had 2 of its 24 columns turn over."}], "agreement": {"margin": 2.0, "all methods": {"on_each_member's_sign": {"agree": 6, "disagree": 0}, "on_each_pair's_order": {"agree": 15, "disagree": 0}}, "r²SCAN against r²SCAN+rVV10": {"on_each_member's_sign": {"agree": 6, "disagree": 0}, "on_each_pair's_order": {"agree": 15, "disagree": 0}, "mean_difference": -0.317, "mean_absolute_difference_as_percent_of_the_mean_size": 3.0, "mean_absolute_difference_in_changes_between_members_as_percent_of_their_mean_size": 9.6}, "HSE06 against r²SCAN+rVV10": {"on_each_member's_sign": {"agree": 6, "disagree": 0}, "on_each_pair's_order": {"agree": 15, "disagree": 0}, "mean_difference": -1.63, "mean_absolute_difference_as_percent_of_the_mean_size": 3.0, "mean_absolute_difference_in_changes_between_members_as_percent_of_their_mean_size": 2.6}, "PBEsol against r²SCAN+rVV10": {"on_each_member's_sign": {"agree": 5, "disagree": 0}, "on_each_pair's_order": {"agree": 10, "disagree": 0}, "mean_difference": -5.24, "mean_absolute_difference_as_percent_of_the_mean_size": 8.5, "mean_absolute_difference_in_changes_between_members_as_percent_of_their_mean_size": 14.8}, "LDA against r²SCAN+rVV10": {"on_each_member's_sign": {"agree": 5, "disagree": 0}, "on_each_pair's_order": {"agree": 10, "disagree": 0}, "mean_difference": -5.44, "mean_absolute_difference_as_percent_of_the_mean_size": 8.8, "mean_absolute_difference_in_changes_between_members_as_percent_of_their_mean_size": 36.7}}}, {"quantity": "the polarisation that reverses by the layered hexagonal structure, in μC/cm²", "methods_and_checks": ["DFT, from structures that the learned potential PET-MAD proposed. Each semilocal functional has its own relaxations, and any other method is a single point on those of r²SCAN+rVV10. A film is a bulk cell, strained from its own composition's stress-free wurtzite phase. The nearest checks against measurements follow, for r²SCAN+rVV10. The polarisation, against the remanent one of AlScN, AlBN, AlYN, AlGdN, GaScN and ZnMgO films: 7% off on 15 values (mark 10%); the changes are 37% off; 6 of 6 go the right way. This met our marks."], "members": [{"member": "n = 0 (Al48N48)", "r²SCAN+rVV10": 121.0, "r²SCAN": 120.8, "PBEsol": 119.1, "LDA": 120.9}, {"member": "n = 4 (Al44Sc4N48)", "r²SCAN+rVV10": 113.8, "r²SCAN": 114.1, "PBEsol": 111.6, "LDA": 112.9}, {"member": "n = 8 (Al40Sc8N48)", "r²SCAN+rVV10": 105.7, "r²SCAN": 106.5, "PBEsol": 103.1, "LDA": 103.7}, {"member": "n = 12 (Al36Sc12N48)", "r²SCAN+rVV10": 96.6, "r²SCAN": 97.8, "PBEsol": 92.8, "LDA": 92.4}, {"member": "n = 16 (Al32Sc16N48)", "r²SCAN+rVV10": 85.9, "r²SCAN": 88.4, "PBEsol": 79.5, "LDA": 76.9}, {"member": "n = 20 (Al28Sc20N48)", "note": "The wurtzite phase isn't kept in LDA.", "r²SCAN+rVV10": 70.1, "r²SCAN": 74.6, "PBEsol": 52.1}, {"member": "n = 24 (Al24Sc24N48)", "note": "No value, as the wurtzite phase had 2 of its 24 columns turn over."}], "agreement": {"margin": 0.3, "all methods": {"on_each_member's_sign": {"agree": 6, "disagree": 0}, "on_each_pair's_order": {"agree": 15, "disagree": 0}}, "r²SCAN against r²SCAN+rVV10": {"on_each_member's_sign": {"agree": 6, "disagree": 0}, "on_each_pair's_order": {"agree": 15, "disagree": 0}, "mean_difference": 1.52, "mean_absolute_difference_as_percent_of_the_mean_size": 1.6, "mean_absolute_difference_in_changes_between_members_as_percent_of_their_mean_size": 8.8}, "PBEsol against r²SCAN+rVV10": {"on_each_member's_sign": {"agree": 6, "disagree": 0}, "on_each_pair's_order": {"agree": 15, "disagree": 0}, "mean_difference": -5.82, "mean_absolute_difference_as_percent_of_the_mean_size": 5.9, "mean_absolute_difference_in_changes_between_members_as_percent_of_their_mean_size": 27.2}, "LDA against r²SCAN+rVV10": {"on_each_member's_sign": {"agree": 5, "disagree": 0}, "on_each_pair's_order": {"agree": 10, "disagree": 0}, "mean_difference": -3.24, "mean_absolute_difference_as_percent_of_the_mean_size": 3.1, "mean_absolute_difference_in_changes_between_members_as_percent_of_their_mean_size": 24.1}}}]}